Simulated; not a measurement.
{"formula": "BaPdSc2Se4", "space_group": "Cmcm", "property": "point defect", "of": {"defect": "Sc vacancy"}, "method": {"name": "HSE06 supercell at one k-point, with the atoms held where r²SCAN left them after a search in PBEsol, and corrected for its size", "program": "VASP 6.6.1, with our DFT code for the band gap and the permittivities, and pydefect 0.10.1 for the correction"}, "caution": "Some of these results are doubtful; see the notes after them.", "structure": {"cell": {"a": 4.052, "b": 13.58, "c": 13.927}, "sites": [["Ba", "4c", 0, 0.1227, 0.25], ["Pd", "4c", 0, 0.8421, 0.25], ["Sc", "8f", 0, 0.369, 0.0737], ["Se", "4a", 0, 0, 0], ["Se", "4c", 0, 0.4496, 0.25], ["Se", "8f", 0, 0.2639, 0.6009]], "relaxed_in": "r²SCAN", "starting_structure": "a calculated one from the Alexandria database"}, "values": {"host_band_gap_eV": 1.06}, "ground_state": {"method": "r²SCAN", "program": "our DFT code", "energy_above_hull_meV_per_atom": 101, "magnetic_order": "none"}, "notes_on_the_results": {"notes": ["Charges from +3 to −3 were calculated, in a supercell of 80 atoms whose images lie 12.2 Å apart. There, at one mean-value k-point, away from Γ, VASP relaxed 13 defect structures with PBEsol, and then, with r²SCAN, the best at each charge that the defect held. A relaxation stops, often at its first step in the second functional, once it is predicted to gain under 4 meV more in the first or 8 meV in the second, and that gain is counted. One that runs out of steps may have up to 50 meV left. The size correction (after Kumagai and Oba) uses a static permittivity taken as 20 to 70 by axis. In our DFT code's perturbation theory with r²SCAN a polar vibration is too near zero in frequency to fix the permittivity, and that vibration is taken as real and very soft.", "VASP then ran HSE06 on two of the defect's structures and on the perfect cell, with the atoms held. Those are the states that were stable in r²SCAN or might become so, and the hybrid hasn't tested any other charge. The valence-band top is the perfect cell's highest level, moved by r²SCAN's step from its k-point to the true top, and the gap of 1.1 eV is HSE06's by our DFT code.", "As the Fermi level rises through the gap, the defect's charge seems to go from 0 to −1, then −3. (0/−1) isn't settled: at a charge of 0, not every starting structure settled in the search for a distortion that traps its hole. (−1/−3) isn't settled: at a charge of −2, its hole might trap itself in so polar a crystal, and no distortion that would trap it was calculated. The charge of −1 may not be stable at all, since the state at a charge of −2 may lie lower. It isn't known whether the defect can turn positive.", "Counting from the valence-band top, the study from r²SCAN's energies, in the same gap, has (0/−1) not settled; (−1/−2) not settled; (−2/−3) not settled. Not all of that study's levels are settled.", "At a charge of −1, its 6 nearest Se (at first 2.69 to 2.88 Å away) move by up to 0.3 Å outwards, and its 2 nearest Pd (at first 3.20 Å away) move about 0.15 Å outwards. At a charge of −3, its 6 nearest Se (at first 2.69 to 2.88 Å away) move by up to 0.2 Å outwards and 0.1 Å inwards, and its 2 nearest Pd (at first 3.20 Å away) move about 0.15 Å outwards.", "At a charge of −1 a carrier has a wide orbital, which in so small a cell gains up to 0.07 eV too much by exchange with itself, so it may be bound that much less.", "These further numbers aren't settled. By HSE06's own states, at −1 and −3, (−1/−3) lies 0.14 eV above the valence-band top. The energy of so spread a hole depends on the cell. At its one k-point, the perfect crystal's highest filled level lies 0.16 eV below the valence-band top, and the hole gains up to 0.07 eV by exchange with itself.", "The study in r²SCAN has these doubts, which the hybrid hasn't tested. Two or more of the vacancy's holes can bond the anions around it in many ways, and the search began from few of those. In our tests on cations' vacancies a wider one lowered some states by over 1 eV, and changed the stable charges of 25 of 38, mostly by adding a positive one low in the gap. So at the charges that hold that many holes the energy may be too high, and a stable charge or a level may be missing or wrong.", "The remaining notes are on the crystal's structure and ground state.", "At its size, the gap in r²SCAN is typically 20 to 40% too narrow, by our tests, and can be under half the real one."], "on_the_method": {"known_error": "This sort of defect wasn't checked systematically, but donors' levels deeper than 0.1 eV were 0.3 eV from measured ones on average, and anion vacancies' 0.5 eV."}}, "run_times": {"this_property": ["Our DFT code, r²SCAN single point (16 atoms, 24 k-points): 17 s on 4 vCPUs (Intel Xeon).", "Our DFT code, HSE06 single point with band energies (16 atoms, 40 k-points, bands at 3 k-points): 3.4 min on 16 vCPUs (Intel Xeon).", "Our DFT code, r²SCAN single point with band energies (16 atoms, 96 k-points, bands at 4 k-points): 29 s on 4 vCPUs (Intel Xeon).", "Our DFT code, r²SCAN DFPT Γ-point phonons, permittivity and Born charges with their ground state (16 atoms, 96 k-points, further k-points of its own for the field's response): 3.0 min on 16 vCPUs (Intel Xeon).", "Our DFT code, r²SCAN DFPT Γ-point phonons with their ground state (16 atoms, 450 k-points): 9.5 min on 16 vCPUs (Intel Xeon).", "pydefect, finite-size charge corrections, 16 runs: 2 to 3 s each on 4 vCPUs, summing to 34 s.", "Its runs, timed or not, include those on the perfect crystal, and the semilocal search for the defect's structures."]}}